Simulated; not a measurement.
{"series": "Responses to fields and strains: Al0.67Sc0.33N with n Ga on cation sites, in a cell of 48 formula units, as a film at -1% strain", "what_changes": "the number n", "about": "These values are gathered from the members' own records, and the series may have further members that aren't given here. A pair of members is compared in the methods that have both. The methods disagree on it if two put it in opposite orders, each by more than any stated margin, and it's otherwise too close to tell if one is within that margin. Signs are counted likewise. A percentage is null where the mean size is within the margin. Agreement between methods doesn't show that they're right.", "quantities": [{"quantity": "the wurtzite phase's static permittivity along c", "methods_and_checks": ["DFT, for one domain at 0 K, from structures that the learned potential PET-MAD proposed. Each functional has its own relaxations. Against measurements, the static permittivity of stress-free cells in r²SCAN+rVV10 had errors of −35 to +15% (9 values) in AlN and its alloys."], "members": [{"member": "n = 0 (Al32Sc16N48)", "r²SCAN+rVV10": 12.2, "r²SCAN": 12.2, "PBEsol": 13.06, "LDA": 12.89}, {"member": "n = 4 (Al28Sc16Ga4N48)", "r²SCAN+rVV10": 12.32, "r²SCAN": 12.32, "PBEsol": 13.13, "LDA": 12.95}, {"member": "n = 8 (Al24Sc16Ga8N48)", "r²SCAN+rVV10": 12.32, "r²SCAN": 12.33, "PBEsol": 13.08, "LDA": 12.87}], "agreement": {"margin": 0.05, "all methods": {"on_each_member's_sign": {"agree": 3, "disagree": 0}, "on_each_pair's_order": {"agree": 1, "disagree": 0, "too_close_to_tell": 2}}, "r²SCAN against r²SCAN+rVV10": {"on_each_member's_sign": {"agree": 3, "disagree": 0}, "on_each_pair's_order": {"agree": 2, "disagree": 0, "too_close_to_tell": 1}, "mean_difference": 0.00333, "mean_absolute_difference_as_percent_of_the_mean_size": 0.0, "mean_absolute_difference_in_changes_between_members_as_percent_of_their_mean_size": 8.3}, "PBEsol against r²SCAN+rVV10": {"on_each_member's_sign": {"agree": 3, "disagree": 0}, "on_each_pair's_order": {"agree": 1, "disagree": 0, "too_close_to_tell": 2}, "mean_difference": 0.81, "mean_absolute_difference_as_percent_of_the_mean_size": 6.6, "mean_absolute_difference_in_changes_between_members_as_percent_of_their_mean_size": 83.3}, "LDA against r²SCAN+rVV10": {"on_each_member's_sign": {"agree": 3, "disagree": 0}, "on_each_pair's_order": {"agree": 1, "disagree": 0, "too_close_to_tell": 2}, "mean_difference": 0.623, "mean_absolute_difference_as_percent_of_the_mean_size": 5.1, "mean_absolute_difference_in_changes_between_members_as_percent_of_their_mean_size": 116.7}}}, {"quantity": "the wurtzite phase's e33, in C/m²", "methods_and_checks": ["DFT, for one domain at 0 K, from structures that the learned potential PET-MAD proposed. Each functional has its own relaxations. Against measurements, the constants e of stress-free cells in r²SCAN+rVV10 had errors of −13 to +24% (14 values) in AlN and its alloys."], "members": [{"member": "n = 0 (Al32Sc16N48)", "r²SCAN+rVV10": 2.16, "r²SCAN": 2.06, "PBEsol": 2.28, "LDA": 2.43}, {"member": "n = 4 (Al28Sc16Ga4N48)", "r²SCAN+rVV10": 2.09, "r²SCAN": 1.99, "PBEsol": 2.18, "LDA": 2.34}, {"member": "n = 8 (Al24Sc16Ga8N48)", "r²SCAN+rVV10": 1.97, "r²SCAN": 1.88, "PBEsol": 2.03, "LDA": 2.18}], "agreement": {"margin": 0.015, "all methods": {"on_each_member's_sign": {"agree": 3, "disagree": 0}, "on_each_pair's_order": {"agree": 3, "disagree": 0}}, "r²SCAN against r²SCAN+rVV10": {"on_each_member's_sign": {"agree": 3, "disagree": 0}, "on_each_pair's_order": {"agree": 3, "disagree": 0}, "mean_difference": -0.0967, "mean_absolute_difference_as_percent_of_the_mean_size": 4.7, "mean_absolute_difference_in_changes_between_members_as_percent_of_their_mean_size": 5.3}, "PBEsol against r²SCAN+rVV10": {"on_each_member's_sign": {"agree": 3, "disagree": 0}, "on_each_pair's_order": {"agree": 3, "disagree": 0}, "mean_difference": 0.09, "mean_absolute_difference_as_percent_of_the_mean_size": 4.3, "mean_absolute_difference_in_changes_between_members_as_percent_of_their_mean_size": 31.6}, "LDA against r²SCAN+rVV10": {"on_each_member's_sign": {"agree": 3, "disagree": 0}, "on_each_pair's_order": {"agree": 3, "disagree": 0}, "mean_difference": 0.243, "mean_absolute_difference_as_percent_of_the_mean_size": 11.7, "mean_absolute_difference_in_changes_between_members_as_percent_of_their_mean_size": 31.6}}}, {"quantity": "the wurtzite phase's d33 with its plane clamped, in pm/V", "methods_and_checks": ["DFT, for one domain at 0 K, from structures that the learned potential PET-MAD proposed. Each functional has its own relaxations. Against measurements, the constants d of stress-free cells in r²SCAN+rVV10 had errors of −22 to +28% (9 values) in AlN and its alloys."], "members": [{"member": "n = 0 (Al32Sc16N48)", "r²SCAN+rVV10": 9.13, "r²SCAN": 8.6, "PBEsol": 10.71, "LDA": 11.32}, {"member": "n = 4 (Al28Sc16Ga4N48)", "r²SCAN+rVV10": 8.78, "r²SCAN": 8.25, "PBEsol": 10.04, "LDA": 10.62}, {"member": "n = 8 (Al24Sc16Ga8N48)", "r²SCAN+rVV10": 8.14, "r²SCAN": 7.64, "PBEsol": 9.08, "LDA": 9.55}], "agreement": {"margin": 0.05, "all methods": {"on_each_member's_sign": {"agree": 3, "disagree": 0}, "on_each_pair's_order": {"agree": 3, "disagree": 0}}, "r²SCAN against r²SCAN+rVV10": {"on_each_member's_sign": {"agree": 3, "disagree": 0}, "on_each_pair's_order": {"agree": 3, "disagree": 0}, "mean_difference": -0.52, "mean_absolute_difference_as_percent_of_the_mean_size": 6.0, "mean_absolute_difference_in_changes_between_members_as_percent_of_their_mean_size": 3.0}, "PBEsol against r²SCAN+rVV10": {"on_each_member's_sign": {"agree": 3, "disagree": 0}, "on_each_pair's_order": {"agree": 3, "disagree": 0}, "mean_difference": 1.26, "mean_absolute_difference_as_percent_of_the_mean_size": 14.5, "mean_absolute_difference_in_changes_between_members_as_percent_of_their_mean_size": 64.6}, "LDA against r²SCAN+rVV10": {"on_each_member's_sign": {"agree": 3, "disagree": 0}, "on_each_pair's_order": {"agree": 3, "disagree": 0}, "mean_difference": 1.81, "mean_absolute_difference_as_percent_of_the_mean_size": 20.9, "mean_absolute_difference_in_changes_between_members_as_percent_of_their_mean_size": 78.8}}}, {"quantity": "the wurtzite phase's thickness coupling kt², in %", "methods_and_checks": ["DFT, for one domain at 0 K, from structures that the learned potential PET-MAD proposed. Each functional has its own relaxations. Against measurements, the coupling of stress-free cells in r²SCAN+rVV10 had errors of −4 to +94% (7 values) in AlN and its alloys."], "members": [{"member": "n = 0 (Al32Sc16N48)", "r²SCAN+rVV10": 15.4, "r²SCAN": 14.1, "PBEsol": 17.4, "LDA": 19.5}, {"member": "n = 4 (Al28Sc16Ga4N48)", "r²SCAN+rVV10": 14.4, "r²SCAN": 13.1, "PBEsol": 15.8, "LDA": 17.8}, {"member": "n = 8 (Al24Sc16Ga8N48)", "r²SCAN+rVV10": 12.8, "r²SCAN": 11.6, "PBEsol": 13.7, "LDA": 15.4}], "agreement": {"margin": 0.15, "all methods": {"on_each_member's_sign": {"agree": 3, "disagree": 0}, "on_each_pair's_order": {"agree": 3, "disagree": 0}}, "r²SCAN against r²SCAN+rVV10": {"on_each_member's_sign": {"agree": 3, "disagree": 0}, "on_each_pair's_order": {"agree": 3, "disagree": 0}, "mean_difference": -1.27, "mean_absolute_difference_as_percent_of_the_mean_size": 8.9, "mean_absolute_difference_in_changes_between_members_as_percent_of_their_mean_size": 3.8}, "PBEsol against r²SCAN+rVV10": {"on_each_member's_sign": {"agree": 3, "disagree": 0}, "on_each_pair's_order": {"agree": 3, "disagree": 0}, "mean_difference": 1.43, "mean_absolute_difference_as_percent_of_the_mean_size": 10.1, "mean_absolute_difference_in_changes_between_members_as_percent_of_their_mean_size": 42.3}, "LDA against r²SCAN+rVV10": {"on_each_member's_sign": {"agree": 3, "disagree": 0}, "on_each_pair's_order": {"agree": 3, "disagree": 0}, "mean_difference": 3.37, "mean_absolute_difference_as_percent_of_the_mean_size": 23.7, "mean_absolute_difference_in_changes_between_members_as_percent_of_their_mean_size": 57.7}}}, {"quantity": "the wurtzite phase's C33, in GPa", "methods_and_checks": ["DFT, for one domain at 0 K, from structures that the learned potential PET-MAD proposed. Each functional has its own relaxations. Against measurements, the stiffness of stress-free cells in r²SCAN+rVV10 had errors of −16 to +14% (19 values) in AlN and its alloys."], "members": [{"member": "n = 0 (Al32Sc16N48)", "r²SCAN+rVV10": 236.0, "r²SCAN": 240.0, "PBEsol": 213.0, "LDA": 215.0}, {"member": "n = 4 (Al28Sc16Ga4N48)", "r²SCAN+rVV10": 238.0, "r²SCAN": 241.0, "PBEsol": 217.0, "LDA": 220.0}, {"member": "n = 8 (Al24Sc16Ga8N48)", "r²SCAN+rVV10": 243.0, "r²SCAN": 246.0, "PBEsol": 224.0, "LDA": 228.0}], "agreement": {"margin": 1.5, "all methods": {"on_each_member's_sign": {"agree": 3, "disagree": 0}, "on_each_pair's_order": {"agree": 2, "disagree": 0, "too_close_to_tell": 1}}, "r²SCAN against r²SCAN+rVV10": {"on_each_member's_sign": {"agree": 3, "disagree": 0}, "on_each_pair's_order": {"agree": 2, "disagree": 0, "too_close_to_tell": 1}, "mean_difference": 3.33, "mean_absolute_difference_as_percent_of_the_mean_size": 1.4, "mean_absolute_difference_in_changes_between_members_as_percent_of_their_mean_size": 14.3}, "PBEsol against r²SCAN+rVV10": {"on_each_member's_sign": {"agree": 3, "disagree": 0}, "on_each_pair's_order": {"agree": 3, "disagree": 0}, "mean_difference": -21.0, "mean_absolute_difference_as_percent_of_the_mean_size": 8.8, "mean_absolute_difference_in_changes_between_members_as_percent_of_their_mean_size": 57.1}, "LDA against r²SCAN+rVV10": {"on_each_member's_sign": {"agree": 3, "disagree": 0}, "on_each_pair's_order": {"agree": 3, "disagree": 0}, "mean_difference": -18.0, "mean_absolute_difference_as_percent_of_the_mean_size": 7.5, "mean_absolute_difference_in_changes_between_members_as_percent_of_their_mean_size": 85.7}}}]}